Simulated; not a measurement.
{"formula": "K4P2O7", "space_group": "P6_3/mmc", "property": "lattice thermal conductivity", "of": {"temperature_K": 300}, "method": {"name": "harmonic phonons by finite displacements in r²SCAN", "program": "Our DFT code for the forces and phonopy 4.13 for the interpolation, with our own scripts for the force constants and sums", "known_error": "In our tests of r²SCAN, 11 of 136 crystals with a measured structure had an imaginary mode, and in 7 crystals whose lowest mode was at 20i to 73i cm⁻¹, VASP's lay within 9 cm⁻¹ of it."}, "notes": ["The remaining notes are on the crystal's structure and ground state.", "A real form can lie above another if it is made at high pressure or temperature. DFT can also misrank two forms, as r²SCAN puts rutile above anatase, and hcp Co above bcc.", "The gap in r²SCAN is typically 20 to 30% too narrow, by our tests."], "caution": "Some of these results are doubtful; see the notes after them.", "structure": {"cell": {"a": 5.917, "c": 14.882}, "sites": [["K", "2a", 0, 0, 0], ["K", "2b", 0, 0, 0.25], ["K", "4f", "1/3", "2/3", 0.5794], ["P", "4f", "1/3", "2/3", 0.1421], ["O", "2c", "1/3", "2/3", 0.25], ["O", "12k", 0.1909, 0.3818, 0.1136]], "relaxed_in": "r²SCAN", "starting_structure": "a measured one from the Crystallography Open Database"}, "values": {"conductivity_W_per_m_K": null}, "ground_state": {"method": "r²SCAN", "program": "our DFT code", "energy_above_hull_meV_per_atom": 23, "magnetic_order": "none"}, "notes_on_the_results": {"notes": ["No conductivity was calculated, since the Boltzmann equation needs every phonon to be real.", "There are imaginary modes at 4 of the 4 wavevectors that were calculated. The lowest calculated mode is 131i cm⁻¹ at Γ. It has 94% of its kinetic energy on O. O moves furthest. So the crystal would distort at 0 K, unless zero-point motion prevents it. Heat can make such a structure stable, which harmonic phonons can't show.", "The remaining notes are on the crystal's structure and ground state.", "The crystal lies 23 meV per atom above another structure of this formula, one built by analogy with a form of K₃LiP₂O₇, in space group C2."]}, "run_times": {"this_property": ["Our DFT code, r²SCAN single point (26 atoms, 32 k-points): 19 s on 4 vCPUs (AMD EPYC).", "Our DFT code, r²SCAN single point, 45 runs: from 9 s (26 atoms, 32 k-points) to 22 s (52 atoms, 16 k-points) on 16 vCPUs (AMD EPYC), summing to 12 min.", "Our DFT code, r²SCAN DFPT permittivity and Born charges with their ground state (26 atoms, 32 k-points, further k-points of its own for the field's response): 18 s on 16 vCPUs (AMD EPYC).", "phonopy, phonon spectrum and thermal properties from given force constants (26 atoms): 6 s on 4 vCPUs (AMD EPYC).", "phonopy, phonon density of states from given force constants (26 atoms): 3 s on 4 vCPUs (AMD EPYC).", "Together these used 3.3 vCPU-hours."]}}